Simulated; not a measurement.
{"formula": "Sc2PdGa", "space_group": "Pmma", "property": "optical response and colour of a metal", "method": {"name": "r²SCAN", "program": "dft", "known_error": "In our tests on 21 metals, its reflectance near 633 nm missed the measured one by 4 percentage points in the median, but by 19 to 28 in copper, TiN and AuAl₂, and in an earlier test by 38 in VN."}, "notes": ["The spectrum is that of independent particles, without local fields or spin–orbit coupling. The free electrons' damping isn't calculated, but taken as 0.1 eV. The transitions between bands are smeared by 0.1 eV, and their lifetimes, which would smooth peaks and dips, are left out.", "A reflectance is a flat surface's at normal incidence, and the colour is that of its mirror reflection in daylight. They and ε are means over polarisations. The film is free-standing and has that mean ε, and the sunlight is AM1.5G. The sphere is far smaller than the wavelength, and a value for a range is a mean over photon energy.", "The lowest plasmon is taken as the first energy at which ε₁ rises through zero with an ε₂ under 2, or under 5 if that zero is sharp. The strongest peak of energy loss can lie far higher. Over 8 eV ε₁ often grazes zero, so the plasmon can be many eV wide, and another zero could have counted. Its energy hasn't been tested against measurement."], "values": {"unscreened_plasma_energy_of_free_electrons_eV": 3.98, "least_unscreened_plasma_energy_over_polarisations_eV": 2.34, "polarisation_of_plasmon_and_onset": "along b", "lowest_plasmon_eV": 12.92, "interband_onset_eV": null, "reflectance_percent": {"450 nm": 43, "550 nm": 51, "633 nm": 51, "650 nm": 51}, "permittivity_at_633_nm": {"ε1": 0.57, "ε2": 17}, "interband_ε2": {"0.5 eV": 51, "0.75 eV": 30, "1 eV": 21, "1.25 eV": 19, "1.5 eV": 20, "2 eV": 17, "3 eV": 11, "5 eV": 11}, "colour_CIELAB": {"L*": 76, "a*": -2, "b*": 7, "C*": 7}, "sunlight_absorbed_by_an_opaque_piece_percent": 46, "daylight_through_a_10_nm_film_percent": 29, "width_of_hyperbolic_range_eV": 0.0, "absorption_of_a_small_sphere_in_water_um2_per_um3": {"400 to 700 nm": 18, "700 to 1350 nm": 7.0}, "mean_interband_ε2_from_800_to_2500_nm": 26}, "structure": {"cell": {"a": 4.665, "b": 3.271, "c": 9.605}, "sites": [["Sc", "2e", 0.25, 0, 0.1118], ["Sc", "2e", 0.25, 0, 0.6151], ["Pd", "2f", 0.25, 0.5, 0.8421], ["Ga", "2f", 0.25, 0.5, 0.3546]], "relaxed_in": "r²SCAN", "starting_structure": "a calculated one from the Alexandria database"}, "ground_state": {"method": "r²SCAN", "program": "dft", "energy_above_hull_meV_per_atom": 1, "magnetic_order": "none"}, "notes_on_the_results": {"notes": ["The free electrons' plasma energy is 3.98 eV (4.3 along a, 4.8 along b and 2.3 along c). The plasmon is given for light polarised along b, where the crystal conducts best. That polarisation's ε₁ first rises through zero at 1.32 eV, but with an ε₂ of 14 that is too damped to count as a plasmon. The lowest zero that is sharp, or has little loss, is the plasmon at 12.92 eV.", "Up to 8 eV, the mean ε₂ of the transitions between bands has a local peak of 11 at 5.0 eV. For light polarised along b, the ε₂ of the transitions between bands is already over 1 at 0.3 eV, the lowest energy that is looked at, so no onset is given. A clear window, in which it stays under 1 just above the plasmon, is looked for only where the plasmon lies under 5 eV.", "At 633 nm, by axis, ε is −0.47 + 16i along a, 1.4 + 18i along b and 0.80 + 18i along c.", "The absorption of a small sphere of it in water has no strong, clear peak between 0.5 and 5 eV, but rises to 44 μm² per μm³ by 5 eV. The sphere's plasmon needs ε₁ near −3.5 and a small ε₂.", "From 1.14 eV to 2.13 eV, ε₁ is negative for one polarisation and positive for another, and that is the widest of several such stretches. But to count as hyperbolic it has to be larger in size than ε₂ in both, and no such range is 0.05 eV wide. Within that stretch it comes nearest at 1.26 eV, where ε is −0.42 + 19i along a, −1.9 + 13i along b and 3.1 + 26i along c."]}, "run_times": {"this_property": ["r²SCAN single point with independent-particle optics (8 atoms, 420 k-points, 210-point k-mesh for the optics, 129 bands, k·p interpolation between the k-points): 94 s on 4 vCPUs (AMD EPYC)."]}}